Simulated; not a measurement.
{"formula": "Pt8B2P", "space_group": "C2/m", "property": "relaxed structure and formation energy", "method": {"name": "r²SCAN", "program": "our DFT code", "known_error": "On alloys and other crystals with few anions or none in our tests, it missed measured formation enthalpies by 0.05 eV per atom and volumes by 1.5% on average. Its competing phases and elements may have used any of our builds. Put on one zero, their energies agreed within 0.13 meV per atom in nine of ten, but about one magnetic run in fifty ended in another state."}, "notes": ["A learned potential took the relaxation's first steps, and DFT finished it. No distortion of lower symmetry was looked for, except any that an order of spins or orbitals brings, so the crystal may be unstable against one.", "The values with spin–orbit coupling rest on a further run, with no atom moved. All the others leave it out. In our tests on six compounds, our DFT code and VASP differed by 0.01 eV per atom on average in the coupling's effect on the formation energy.", "The hull is built from a list of measured and predicted phases of these elements, in the same method. Most of those were relaxed by a learned potential and then loosely by DFT, which in a few left the potential's cell as it was.", "In our tests the cohesive energies of 22 transition metals missed by 0.4 eV per atom on average, and a compound carries its elements' errors in proportion.", "The states at the Fermi level are averaged over about 0.1 eV.", "A label such as Pt1 counts that element's sites, in the structure's order.", "Our list of phases has no other structure of this formula, so none was compared."], "values": {"formation_energy_eV_per_atom": -0.264, "energy_above_hull_meV_per_atom": 46, "cohesive_energy_eV_per_atom": 5.83, "band_gap_eV": 0.0, "states_at_fermi_level_per_eV_per_atom": 0.41, "unenhanced_sommerfeld_coefficient_mJ_per_K2_per_mol_of_atoms": 0.98, "density_g_per_cm3": 17.1, "volume_Å3_per_atom": 14.24, "magnetic_order": "none", "formation_energy_with_spin_orbit_eV_per_atom": -0.226, "band_gap_with_spin_orbit_eV": 0.0, "states_at_fermi_level_with_spin_orbit_per_eV_per_atom": 0.42, "dimensions_of_bonding": 3, "is_polar": false, "nearest_neighbours_Å": {"Pt–B": 2.06, "Pt–P": 2.33}, "neighbours": {"Pt1": "2 B at 2.32 Å, 1 P at 2.33 Å and 6 Pt at 2.73 to 2.92 Å", "Pt2": "3 B (2 at 2.19 and 1 at 2.35 Å) and 6 Pt (4 at 2.73 and 2 at 2.77 Å)", "Pt3": "1 B at 2.06 Å and 6 Pt at 2.70 to 2.80 Å", "Pt4": "1 B at 2.25 Å, 2 P at 2.34 Å and 5 Pt (1 at 2.75, 2 at 2.77 and 2 at 2.92 Å) [distorted PtBP₂ trigonal plane]", "B": "7 Pt at 2.06 to 2.35 Å", "P": "6 Pt (2 at 2.33 and 4 at 2.34 Å) [PPt₆ octahedron, angles 78 to 102°]"}, "lowest_mixture_of_other_formulas": [{"formula": "Pt3B", "space_group": "P222_1", "share_of_atoms": 0.545, "formation_energy_eV_per_atom": -0.238, "structure_is_by_analogy": true}, {"formula": "Pt5P2", "space_group": "C2/c", "share_of_atoms": 0.318, "formation_energy_eV_per_atom": -0.445, "structure_is_from": "the Materials Project"}, {"formula": "Pt2B", "space_group": "Pnnm", "share_of_atoms": 0.136, "formation_energy_eV_per_atom": -0.285, "structure_is_by_analogy": true}], "energy_above_that_mixture_meV_per_atom": 46}, "structure": {"cell": {"a": 15.997, "b": 3.501, "c": 5.644, "beta": 97.56}, "sites": [["Pt", "4i", 0.0738, 0, 0.6714], ["Pt", "4i", 0.1955, 0, 0.3746], ["Pt", "4i", 0.3131, 0, 0.0664], ["Pt", "4i", 0.436, 0, 0.7689], ["B", "4i", 0.3435, 0, 0.4331], ["P", "2a", 0, 0, 0]], "relaxed_in": "r²SCAN", "before_relaxation": {"source": "a calculated one from the Alexandria database", "space_group": "C2/m", "cell": {"a": 16.176, "b": 3.526, "c": 5.657, "beta": 97.51}, "sites": [["Pt", "4i", 0.0747, 0, 0.6699], ["Pt", "4i", 0.1963, 0, 0.3716], ["Pt", "4i", 0.3143, 0, 0.0628], ["Pt", "4i", 0.437, 0, 0.7648], ["B", "4i", 0.3427, 0, 0.433], ["P", "2a", 0, 0, 0]]}}, "notes_on_the_results": {"notes": ["The formation energy is relative to fcc Pt, α-rhombohedral B and black P (measured enthalpies usually start from red P or else from white P, which lies higher).", "No lower state came from starting with parallel or opposed spins."]}, "run_times": {"relaxation_and_ground_state": ["The learned potential PET-MAD, first guess at the structure, which DFT may not use (11 atoms): 16 s on 4 vCPUs (Intel Xeon).", "Our DFT code, r²SCAN single point, 3 runs (11 atoms): from 13 s (200 k-points, light settings) to 23 s (240 k-points, light settings) on 4 vCPUs (Intel Xeon), summing to 58 s.", "Our DFT code, r²SCAN single point, 9 runs: from 10 s (11 atoms, 200 k-points, spin-polarised, light settings) to 41 s (22 atoms, 120 k-points, spin-polarised, light settings) on 16 vCPUs (Intel Xeon), summing to 3.2 min.", "Our DFT code, r²SCAN relaxation (11 atoms, 288 k-points, 8 steps): 18 s on 16 vCPUs (Intel Xeon).", "Our DFT code, r²SCAN single point with band energies (11 atoms, 288 k-points, bands at 431 k-points): 21 s on 16 vCPUs (Intel Xeon).", "Our DFT code, r²SCAN single point with density of states (11 atoms, 135 k-points, 1,080-point k-mesh for the density of states): 19 s on 16 vCPUs (Intel Xeon).", "Our DFT code, r²SCAN+SOC single point with density of states (11 atoms, 135 k-points, 1,080-point k-mesh for the density of states): 92 s on 16 vCPUs (Intel Xeon).", "Together these used 97 vCPU-minutes."]}}